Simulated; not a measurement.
{"formula": "Sc6IrAg5", "space_group": "Immm", "property": "relaxed structure and formation energy", "method": {"name": "r²SCAN", "program": "dft", "known_error": "On alloys and other crystals with few anions or none in our tests, it missed measured formation enthalpies by 0.05 eV per atom and volumes by 1.5% on average. Its competing phases and elements may have used any of our builds. Put on one zero, their energies agreed within 0.13 meV per atom in nine of ten, but about one magnetic run in fifty ended in another state."}, "notes": ["A learned potential took the relaxation's first steps, and DFT finished it. No distortion of lower symmetry was looked for, except any that an order of spins or orbitals brings, so the crystal may be unstable against one.", "The values with spin–orbit coupling rest on a further run, with no atom moved. All the others leave it out.", "The hull is built from a list of measured and predicted phases of these elements, in the same method. Most of those were relaxed by a learned potential and then loosely by DFT, which in a few left the potential's cell as it was.", "In our tests the cohesive energies of 22 transition metals missed by 0.4 eV per atom on average, and a compound carries its elements' errors in proportion.", "The states at the Fermi level are averaged over about 0.1 eV.", "A label such as Sc1 counts that element's sites, in the structure's order.", "The formation energy is relative to hcp Sc (ferromagnetic in r²SCAN, unlike the real metal; the moments lower that metal by about 40 meV per Sc atom), fcc Ir and fcc Ag."], "caution": "Some of these results are doubtful; see the notes after them.", "structure": {"cell": {"a": 4.771, "b": 6.783, "c": 14.32}, "sites": [["Sc", "4g", 0, 0.2328, 0], ["Sc", "8l", 0, 0.2597, 0.3415], ["Ir", "2b", 0, 0.5, 0.5], ["Ag", "2c", 0.5, 0.5, 0], ["Ag", "4i", 0, 0, 0.1767], ["Ag", "4j", 0.5, 0, 0.334]], "relaxed_in": "r²SCAN", "before_relaxation": {"source": "a guess, made by putting other elements into another crystal's structure, and relaxing or resizing it with learned potentials", "space_group": "Immm", "cell": {"a": 4.763, "b": 6.84, "c": 14.259}, "sites": [["Sc", "4g", 0, 0.2306, 0], ["Sc", "8l", 0, 0.2613, 0.3416], ["Ir", "2b", 0, 0.5, 0.5], ["Ag", "2c", 0.5, 0.5, 0], ["Ag", "4i", 0, 0, 0.1777], ["Ag", "4j", 0.5, 0, 0.3343]]}}, "values": {"formation_energy_eV_per_atom": -0.422, "energy_above_hull_meV_per_atom": 6, "cohesive_energy_eV_per_atom": 4.22, "band_gap_eV": 0.0, "states_at_fermi_level_per_eV_per_atom": 0.69, "unenhanced_sommerfeld_coefficient_mJ_per_K2_per_mol_of_atoms": 1.63, "density_g_per_cm3": 7.18, "volume_Å3_per_atom": 19.31, "magnetic_order": "none", "formation_energy_with_spin_orbit_eV_per_atom": -0.424, "band_gap_with_spin_orbit_eV": 0.0, "states_at_fermi_level_with_spin_orbit_per_eV_per_atom": 0.66, "dimensions_of_bonding": 3, "is_polar": false, "nearest_neighbours_Å": {"Sc–Ir": 2.79, "Sc–Ag": 2.87}, "neighbours": {"Sc1": "2 Ir at 2.86 Å, 6 Ag (2 at 2.98, 2 at 2.99 and 2 at 3.00 Å) and 6 Sc (1 at 3.16, 4 at 3.29 and 1 at 3.62 Å)", "Sc2": "1 Ir at 2.79 Å, 7 Ag at 2.87 to 2.99 Å and 6 Sc at 3.26 to 3.55 Å", "Ir": "8 Sc (4 at 2.79 and 4 at 2.86 Å) [cube]", "Ag1": "8 Sc (4 at 2.87 and 4 at 3.00 Å) and 4 Ag at 3.37 Å", "Ag2": "8 Sc (4 at 2.90, 2 at 2.94 and 2 at 2.98 Å) and 4 Ag (2 at 3.28 and 2 at 3.39 Å)", "Ag3": "8 Sc (4 at 2.97 and 4 at 2.99 Å) and 6 Ag (2 at 3.28, 2 at 3.37 and 2 at 3.39 Å)"}, "shortest_distances_of_other_pairs_Å": {"Ir–Ag": 3.39}, "lowest_mixture_of_other_formulas": [{"formula": "ScAg2", "space_group": "I4/mmm", "share_of_atoms": 0.438, "formation_energy_eV_per_atom": -0.292, "structure_is_from": "the Materials Project"}, {"formula": "Sc11Ir4", "space_group": "Fm-3m", "share_of_atoms": 0.312, "formation_energy_eV_per_atom": -0.746, "structure_is_from": "the Materials Project"}, {"formula": "ScAg", "space_group": "Pm-3m", "share_of_atoms": 0.25, "formation_energy_eV_per_atom": -0.266, "structure_is_from": "the Materials Project"}], "energy_above_that_mixture_meV_per_atom": 6}, "notes_on_the_results": {"notes": ["Another structure of this formula, one from Alexandria in space group Cmmm, lies 3 meV per atom above the crystal, which counts as a tie, and has nearly the same volume.", "The relaxed crystal is itself among the listed phases, one built by analogy with a form of Mg₆IrAg₅.", "No lower state came from starting with parallel or opposed spins."]}, "run_times": {"relaxation_and_ground_state": ["The learned potential PET-MAD, first guess at the structure, which DFT may not use (12 atoms): 12 s on 4 vCPUs (AMD EPYC).", "r²SCAN single point, 8 runs (12 atoms): from 17 s (144 k-points, light settings) to 86 s (144 k-points, spin-polarised, light settings) on 4 vCPUs (Intel Xeon), summing to 5.5 min.", "r²SCAN single point, 3 runs: from 11 s to 50 s (both of those: 24 atoms, 72 k-points, spin-polarised, light settings) on 16 vCPUs, summing to 75 s.", "r²SCAN relaxation (12 atoms, 160 k-points, 5 steps): 25 s on 16 vCPUs (Intel Xeon).", "r²SCAN single point with band energies (12 atoms, 192 k-points, bands at 175 k-points): 24 s on 16 vCPUs (Intel Xeon).", "r²SCAN single point with density of states (12 atoms, 72 k-points, 576-point k-mesh for the density of states): 13 s on 16 vCPUs (Intel Xeon).", "r²SCAN+SOC single point with density of states (12 atoms, 72 k-points, 576-point k-mesh for the density of states): 31 s on 16 vCPUs (Intel Xeon).", "Together these used 67 vCPU-minutes."]}}